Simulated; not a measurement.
{"formula": "Dy2Pd2Pb", "space_group": "P4/mbm", "property": "orbital make-up of the electronic states", "method": {"name": "r²SCAN, with Löwdin's projections of the states", "program": "our DFT code", "known_error": "In our tests on 61 crystals, our DFT code and VASP agreed within 0.05 eV on a centre and 1 point on a share nine times in ten, but another choice of orbitals often changes a share by 10 to 60% of itself, and typically moves a centre by 0.1 eV, or by 0.3 for an early metal's d and 0.7 for a metal's p."}, "notes": ["Our DFT code projects the states on free atoms' orbitals, made orthogonal by Löwdin's method, and our own script averages over energy, so counts and shares are approximate.", "A shell's centre is the mean energy of the middle 80% of its filled states, over all its element's atoms, and its marks are the means around their 10% and 90% points. Its count includes its share of the bonds, so a formally empty shell has one too.", "Energies are from the Fermi level, and states are counted down to −12 eV, or −17 for Dy 5d, Pb 6s and Pb 6p. A shell may have gaps between its marks, so its centre is a mean and needn't be a level. Weight in a distant band can pull a mark far out, and the centre too.", "Densities of states are of both spins, and are converged to about 5%, except beside narrow peaks and in dips. Those at the Fermi level are averaged over about 0.1 eV, so beside a steep edge they take in its tail.", "The rest of the states lies in shells that aren't named, such as most elements' outer s, or in no orbital, as between the atoms. Most metals' empty p shells aren't projected on, so their neighbours' counts and shares take in part of that weight.", "The d shell of Dy is wide enough to take in part of the neighbours' states, so its weight in the filled states and at the Fermi level can be too high.", "These states are calculated without spin–orbit coupling, which would split Pb 6p.", "The remaining notes are on the crystal's structure and ground state.", "Dy is calculated as trivalent, with its 4f electrons held in the core, so their moment and levels are left out. Its PAW file is pslibrary's, regenerated with an added f projector that was set by agreement with VASP.", "The ground state's values with spin–orbit coupling are our DFT code's without it, plus the changes that VASP finds in r²SCAN, since our DFT code can't add it with our PAW files that hold 4f electrons in the core."], "structure": {"cell": {"a": 7.819, "c": 3.623}, "sites": [["Dy", "4g", 0.1722, 0.6722, 0], ["Pd", "4h", 0.3749, 0.8749, 0.5], ["Pb", "2b", 0, 0, 0.5]], "relaxed_in": "r²SCAN", "starting_structure": "a measured one from the Crystallography Open Database"}, "values": {"filled_shells": {"Dy 5d": {"electrons_per_atom": 2.0, "centre_eV": -2.57, "lower_mark_eV": -5.4, "upper_mark_eV": -0.4}, "Pd 4d": {"electrons_per_atom": 9.3, "centre_eV": -3.45, "lower_mark_eV": -4.4, "upper_mark_eV": -2.3}, "Pb 6s": {"electrons_per_atom": 1.5, "centre_eV": -8.93, "lower_mark_eV": -9.9, "upper_mark_eV": -4.5}, "Pb 6p": {"electrons_per_atom": 2.8, "centre_eV": -2.56, "lower_mark_eV": -4.7, "upper_mark_eV": -0.6}}, "states_at_the_fermi_level_per_eV_per_atom": 0.51, "mean_states_per_eV_per_atom_in_ranges_from_the_fermi_level": {"−1.5 to 0 eV": 0.46, "−0.3 to 0 eV": 0.45, "0 to 0.3 eV": 0.56, "0 to 1.5 eV": 0.46}, "shares_at_the_fermi_level_percent": {"Dy 5d": 54, "Pb 6p": 16, "Pd 4d": 10, "Pb 6s": 1, "the rest": 18}, "states_at_the_fermi_level_per_eV_per_atom_of_its_element": {"Dy 5d": 0.7, "Pd 4d": 0.13, "Pb 6s": 0.027, "Pb 6p": 0.41}}, "ground_state": {"method": "r²SCAN", "program": "our DFT code", "energy_above_hull_meV_per_atom": 0, "magnetic_order_without_4f_moments": "none"}, "notes_on_the_results": {"notes": ["Within 1.5 eV of the Fermi level the density of states, per eV and atom and averaged over about 0.1 eV, is highest (0.57) at +0.35 eV. Within 1.5 eV of the Fermi level it is lowest (0.35) at −0.35 eV."]}, "run_times": {"this_property": ["Our DFT code, r²SCAN single point with density of states (10 atoms, 250 k-points, 1,458-point k-mesh for the density of states): 18 s on 16 vCPUs (AMD EPYC)."]}}